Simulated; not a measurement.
{"formula": "Ir5CuZn6", "space_group": "Cmmm", "property": "optical response and colour of a metal", "method": {"name": "r²SCAN", "program": "dft", "known_error": "In our tests on 21 metals, its reflectance near 633 nm missed the measured one by 4 percentage points in the median, but by 19 to 28 in copper, TiN and AuAl₂, and in an earlier test by 38 in VN."}, "notes": ["The spectrum is that of independent particles, without local fields or spin–orbit coupling. The free electrons' damping isn't calculated, but taken as 0.1 eV. The transitions between bands are smeared by 0.1 eV, and their lifetimes, which would smooth peaks and dips, are left out.", "A reflectance is a flat surface's at normal incidence, and the colour is that of its mirror reflection in daylight. They and ε are means over polarisations. The film is free-standing and has that mean ε, and the sunlight is AM1.5G. The sphere is far smaller than the wavelength, and a value for a range is a mean over photon energy.", "The lowest plasmon is taken as the first energy at which ε₁ rises through zero with an ε₂ under 2, or under 5 if that zero is sharp. The strongest peak of energy loss can lie far higher. Over 8 eV ε₁ often grazes zero, so the plasmon can be many eV wide, and another zero could have counted. Its energy hasn't been tested against measurement."], "values": {"unscreened_plasma_energy_of_free_electrons_eV": 5.19, "least_unscreened_plasma_energy_over_polarisations_eV": 4.33, "polarisation_of_plasmon_and_onset": "along a", "lowest_plasmon_eV": 19.93, "interband_onset_eV": null, "reflectance_percent": {"450 nm": 52, "550 nm": 52, "633 nm": 56, "650 nm": 57}, "permittivity_at_633_nm": {"ε1": -4.3, "ε2": 16}, "interband_ε2": {"0.5 eV": 85, "0.75 eV": 41, "1 eV": 24, "1.25 eV": 19, "1.5 eV": 17, "2 eV": 16, "3 eV": 12, "5 eV": 5.5}, "plasmonic_quality_−ε1/ε2_at_633_nm": 0.26, "colour_CIELAB": {"L*": 78, "a*": 2, "b*": 1, "C*": 3}, "sunlight_absorbed_by_an_opaque_piece_percent": 37, "daylight_through_a_10_nm_film_percent": 28, "width_of_hyperbolic_range_eV": 0.0, "absorption_of_a_small_sphere_in_water_um2_per_um3": {"400 to 700 nm": 18, "700 to 1350 nm": 5.9}, "mean_interband_ε2_from_800_to_2500_nm": 32}, "structure": {"cell": {"a": 4.206, "b": 12.619, "c": 6.052}, "sites": [["Ir", "2a", 0, 0, 0], ["Ir", "4i", 0, 0.3358, 0], ["Ir", "4j", 0, 0.3352, 0.5], ["Cu", "2d", 0, 0, 0.5], ["Zn", "4l", 0, 0.5, 0.2534], ["Zn", "8n", 0, 0.1665, 0.2499]], "relaxed_in": "r²SCAN", "starting_structure": "a calculated one from the Alexandria database"}, "ground_state": {"method": "r²SCAN", "program": "dft", "energy_above_hull_meV_per_atom": 40, "magnetic_order": "none"}, "notes_on_the_results": {"notes": ["The free electrons' plasma energy is 5.19 eV (6.0 along a, 5.1 along b and 4.3 along c). The plasmon is given for light polarised along a, where the crystal conducts best. That polarisation's ε₁ first rises through zero at 4.39 eV, but with an ε₂ of 6.5 that is too damped to count as a plasmon. The lowest zero that is sharp, or has little loss, is the plasmon at 19.93 eV.", "Up to 8 eV, the mean ε₂ of the transitions between bands has a local peak of 7.2 at 6.6 eV. For light polarised along a, the ε₂ of the transitions between bands is already over 1 at 0.3 eV, the lowest energy that is looked at, so no onset is given. A clear window, in which it stays under 1 just above the plasmon, is looked for only where the plasmon lies under 5 eV.", "At 633 nm, depending on the polarisation, it reflects 58% along a, 54% along b and 57% along c, a contrast of 4 points.", "Between 0.5 and 5 eV, a small sphere of it in water absorbs with its most prominent peak at 4.60 eV, where its cross-section for each volume is 62 μm² per μm³ and ε is −0.26 + 5.7i for the polarisation that absorbs most. The sphere's plasmon needs ε₁ near −3.5 and a small ε₂.", "From 4.39 eV to 4.69 eV, ε₁ is negative for one polarisation and positive for another. But to count as hyperbolic it has to be larger in size than ε₂ in both, and no such range is 0.05 eV wide. Within that stretch it comes nearest at 4.61 eV, where ε is 0.35 + 6.1i along a, −0.21 + 5.7i along b and −0.33 + 6.0i along c."]}, "run_times": {"this_property": ["r²SCAN single point with independent-particle optics (12 atoms, 420 k-points, 166 bands, k·p interpolation between the k-points): 5.0 min on 4 vCPUs (Intel Xeon)."]}}